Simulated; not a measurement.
{"reaction": "SiH3(NiPr2) → SiH(NiPr2) + H2", "what": "Reductive elimination of H–H from (diisopropylamino)silane (DIPAS), in the gas", "ligands": {"NiPr2": "diisopropylamido"}, "about": "Each species is calculated as one uncharged molecule in vacuum, in its lowest form found, whatever its form in a real solid, liquid or vapour. Molecules are chosen to fill series, and some have never been made.", "series": ["Reductive elimination of H–H from SiH3Z, in the gas"], "method": {"program": "The DFT code, in Gaussian basis sets, with all electrons and scalar relativity (X2C).", "structures": "Shapes, conformers and spins were searched with the learned potential OrbMol-v2. The lowest few of each spin were then relaxed in PBE0-D3(BJ), which also gave the harmonic vibrations. That used x2c-TZVPPall on C and H, and the energies' basis on other atoms.", "energies": "Single points on those structures, each with a search for lower electronic states, in x2c-TZVPPall (quadruple zeta from K on) with added diffuse functions, and with no counterpoise correction. Open shells are unrestricted, and so is a singlet where that lowers it. Each species has the spin that is lowest in ωB97M-V, which is the main method. ωB97M(2) is a double hybrid.", "CCSD(T)": "On restricted Hartree–Fock orbitals, in x2c-TZVPPall, plus MP2's change on going to x2c-QZVPPall with added diffuse functions. Hf to Hg instead have cc-pwCVTZ-PP and cc-pwCVQZ-PP, with core potentials. The valence is correlated, with any shells just under it, and the rest is frozen. It isn't extrapolated to a complete basis.", "thermal_terms": "An ideal gas at 1 bar, of rigid rotors with PBE0-D3(BJ)'s unscaled harmonic vibrations. The entropy of modes under about 100 cm⁻¹ is damped by Grimme's formula. Only one conformer counts, so entropies and free energies of floppy molecules are rough. All the methods share these terms, and the spin–orbit shift.", "charges_and_bond_orders": "Intrinsic charges and spin populations come from the DFT code's own form of intrinsic atomic orbitals, and bond orders are Wiberg–Mayer indices in similar orbitals.", "spin_orbit_coupling": "Only degenerate radicals' first-order lowering is counted, from their PBE0 orbitals, or for a free atom from the DFT code's built-in PBE atom."}, "check_against_measurements": "On 16 measured enthalpies of reductive elimination (of H2, CH4, SiH4 or a halogen, mostly from groups 13 and 14), ωB97M-V is off by a mean of 11 kJ/mol (3.7%), and passes the marks that were set beforehand. Its changes between like molecules are 14% off, and 16 of the 16 clear ones have the right sign. The other methods' mean errors are PBE0-D3(BJ) 2.6% on 17, r²SCAN-D4 5.1% on 17, ωB97M(2) 2.3%, CCSD(T) 2.1% on 17. Cases that the two ωB97M functionals were probably fitted to don't count for those.", "check_of_the_search": "Of 139 random reactions that were searched again, with 2.5 times the effort and other random starts, 0 of 263 species and 2 of 32 saddles came out over 4 kJ/mol lower. The largest fall in a barrier was 41 kJ/mol (13%). The reaction enthalpies moved by a mean of 0.1 kJ/mol (0.04%). That leaves out 1 whose repeat hadn't ended.", "products_less_reactants": {"enthalpy_at_298_K_kJ_per_mol": {"ωB97M-V": 145.2, "PBE0-D3(BJ)": 154.2, "r²SCAN-D4": 154.4, "ωB97M(2)": 145.1, "CCSD(T)": 143.2}, "agreement": "The 5 values agree on its sign. They span 11 kJ/mol, or 8% of ωB97M-V's.", "its_parts_kJ_per_mol": {"ωB97M-V electronic energy": 156.7, "spin–orbit shift": 0.0, "PBE0-D3(BJ) zero-point energy": -17.4, "heating to 298 K": 5.9}, "PBE0-D3(BJ)_entropy_at_298_K_J_per_mol_K": 105, "ωB97M-V_Gibbs_energy_at_1_bar_kJ_per_mol": {"298 K": 114, "500 K": 91, "700 K": 67}, "D3(BJ)_dispersion's_part_of_PBE0's_value_kJ_per_mol": 1.7}, "barrier": {"path": "One step, in the reactant's spin, in which a hydrogen moves from the centre to the ligand, which leaves. No other mechanism was searched, and one may be faster.", "search": "It's the lowest found in 32 tries with the learned potential OrbMol-v2, refined in PBE0-D3(BJ). Only the potential's own saddle, which lies close by, was followed downhill to both sides.", "check_against_measurements": "A check on 9 measured activation energies (of β-hydride elimination from alkyls of B, Al and Ga, and of the decay of SiH4, Si2H6 and GeH4) missed its marks, as only 5 gave a saddle in PBE0. With ωB97M-V added for such saddles, 9 of the same cases give one, and ωB97M-V is off by a mean of 10 kJ/mol (6.3%), and most on Si2H6, whose saddle lies under its products. Its changes between like molecules are 83% off, and too few are clear for a verdict.", "from_the_separate_reactants_to_the_saddle_without_tunnelling": {"enthalpy_at_298_K_kJ_per_mol": {"ωB97M-V": 250.5, "PBE0-D3(BJ)": 237.6, "r²SCAN-D4": 233.5, "ωB97M(2)": 258.4, "CCSD(T)": 252.6}, "agreement": "The 5 values agree on its sign. They span 25 kJ/mol, or 10% of ωB97M-V's.", "its_parts_kJ_per_mol": {"ωB97M-V electronic energy": 260.9, "spin–orbit shift": 0.0, "PBE0-D3(BJ) zero-point energy": -10.0, "heating to 298 K": -0.5}, "PBE0-D3(BJ)_entropy_at_298_K_J_per_mol_K": -5, "ωB97M-V_Gibbs_energy_at_1_bar_kJ_per_mol": {"298 K": 252, "500 K": 252, "700 K": 253}, "D3(BJ)_dispersion's_part_of_PBE0's_value_kJ_per_mol": 0.0}, "saddle_in_PBE0-D3(BJ)": {"imaginary_wavenumber_cm⁻¹": 1199, "breaking": [{"bond": "Si–H", "length_Å": 1.677, "order": 0.73}, {"bond": "Si–H", "length_Å": 1.528, "order": 0.68}], "forming": [{"bond": "H–H", "length_Å": 1.148, "order": 0.23}], "moving_hydrogen's_intrinsic_charge_e": 0.0, "centre's_intrinsic_charge_e": 0.37, "atoms_Å": "Si 0.000 0.000 0.000; H -0.794 -1.251 -0.071; H -0.612 0.831 1.127; H -0.412 -0.189 1.615; C 1.973 -2.626 0.432; C 2.431 -1.224 0.800; C 2.366 -1.003 2.304; N 1.701 -0.195 0.056; C 2.509 0.763 -0.705; C 3.432 1.587 0.183; C 3.273 0.099 -1.844; H 0.933 -2.784 0.726; H 2.051 -2.790 -0.644; H 2.581 -3.375 0.943; H 3.479 -1.137 0.500; H 1.333 -1.079 2.655; H 2.743 -0.016 2.572; H 2.955 -1.756 2.831; H 1.793 1.458 -1.158; H 4.182 0.962 0.673; H 2.862 2.104 0.956; H 3.965 2.333 -0.410; H 2.589 -0.439 -2.502; H 3.804 0.848 -2.435; H 4.017 -0.611 -1.474"}}, "rates": {"method": "Transition-state theory for this one path, with no tunnelling or recrossing. It's capped where the step or its reverse would outrun the collisions of hard spheres 5 Å across. It's the forward rate alone, in the high-pressure limit, so a small molecule at a reactor's pressure can be far slower, and a surface far faster. The rates aren't checked against measurements, and an error of 10 kJ/mol changes one 8-fold at 300 °C. The methods share their entropies, whose error can be tenfold too, and isn't in the spread.", "200 °C": {"log10_of_the_rate_per_s": {"ωB97M-V": -14.9, "PBE0-D3(BJ)": -13.4, "r²SCAN-D4": -13.0, "ωB97M(2)": -15.7, "CCSD(T)": -15.1}, "spread_across_methods_in_powers_of_ten": 2.8, "in_ωB97M-V": {"set_by": "the saddle", "ΔH_kJ_per_mol": 250, "log10_of_the_prefactor_of_exp(−ΔH/RT)_per_s": 12.8}}, "300 °C": {"log10_of_the_rate_per_s": {"ωB97M-V": -9.9, "PBE0-D3(BJ)": -8.8, "r²SCAN-D4": -8.4, "ωB97M(2)": -10.7, "CCSD(T)": -10.1}, "spread_across_methods_in_powers_of_ten": 2.3, "in_ωB97M-V": {"set_by": "the saddle", "ΔH_kJ_per_mol": 250, "log10_of_the_prefactor_of_exp(−ΔH/RT)_per_s": 12.8}}, "400 °C": {"log10_of_the_rate_per_s": {"ωB97M-V": -6.5, "PBE0-D3(BJ)": -5.5, "r²SCAN-D4": -5.2, "ωB97M(2)": -7.1, "CCSD(T)": -6.6}, "spread_across_methods_in_powers_of_ten": 1.9, "in_ωB97M-V": {"set_by": "the saddle", "ΔH_kJ_per_mol": 250, "log10_of_the_prefactor_of_exp(−ΔH/RT)_per_s": 12.9}}}, "species": [{"species": "SiH3(NiPr2)", "name": "(diisopropylamino)silane (DIPAS)", "formula": "C6H17NSi", "spin": "singlet", "starts_relaxed": {"by the learned potential": 32, "by DFT, until clearly higher": 2}, "in_PBE0-D3(BJ)": {"bonds_to_the_centre": [{"ligand": "H", "count": 2, "distances_Å": {"Si–H": 1.496}, "bond_order": 0.89, "relaxed_force_constant_N_per_m": 265, "ligand's_intrinsic_charge_e": -0.17}, {"ligand": "H", "count": 1, "distances_Å": {"Si–H": 1.486}, "bond_order": 0.94, "relaxed_force_constant_N_per_m": 278, "ligand's_intrinsic_charge_e": -0.14}, {"ligand": "NiPr2", "count": 1, "distances_Å": {"Si–N": 1.716}, "bond_order": 0.9, "relaxed_force_constant_N_per_m": 426, "ligand's_intrinsic_charge_e": -0.32}], "angles_degrees": {"H–Si–H": [107, 110], "H–Si–N": [108, 110, 115]}, "centre's_charge_e": {"intrinsic": 0.76, "Bader": 2.83}, "dipole_moment_D": 1.33, "highest_filled_level_eV": -6.21, "orbital_gap_eV": 5.99, "zero_point_energy_kJ_per_mol": 578.1, "entropy_at_298_K_J_per_mol_K": 434, "strongest_harmonic_infrared_bands_[cm⁻¹,km/mol]": [[972, 317], [1230, 185], [2152, 162], [2212, 210], [3123, 121]], "atoms_Å": "Si 0.000 0.000 0.000; H -0.623 -0.753 -1.132; H -0.456 1.410 -0.116; H -0.522 -0.604 1.254; C 2.022 -2.450 0.232; C 2.494 -1.065 0.655; C 2.511 -0.926 2.171; N 1.716 0.002 0.026; C 2.427 0.915 -0.865; C 3.494 1.716 -0.129; C 2.999 0.220 -2.096; H 0.997 -2.633 0.566; H 2.048 -2.557 -0.853; H 2.651 -3.228 0.672; H 3.524 -0.954 0.304; H 1.504 -1.030 2.580; H 2.892 0.053 2.463; H 3.140 -1.694 2.628; H 1.678 1.633 -1.218; H 4.287 1.069 0.253; H 3.057 2.252 0.714; H 3.959 2.442 -0.800; H 2.214 -0.308 -2.641; H 3.460 0.944 -2.771; H 3.768 -0.507 -1.821"}}, {"species": "SiH(NiPr2)", "name": "(diisopropylamido)hydridosilicon", "formula": "C6H15NSi", "spin": "singlet", "spins_tried": ["singlet", "triplet"], "starts_relaxed": {"by the learned potential": 38, "by DFT, until clearly higher": 5}, "in_PBE0-D3(BJ)": {"bonds_to_the_centre": [{"ligand": "H", "count": 1, "distances_Å": {"Si–H": 1.532}, "bond_order": 0.94, "relaxed_force_constant_N_per_m": 225, "ligand's_intrinsic_charge_e": -0.16}, {"ligand": "NiPr2", "count": 1, "distances_Å": {"Si–N": 1.711}, "bond_order": 1.26, "relaxed_force_constant_N_per_m": 440, "ligand's_intrinsic_charge_e": -0.17}], "angles_degrees": {"H–Si–N": [96]}, "centre's_charge_e": {"intrinsic": 0.33, "Bader": 1.4}, "dipole_moment_D": 2.39, "highest_filled_level_eV": -6.15, "orbital_gap_eV": 4.71, "zero_point_energy_kJ_per_mol": 534.4, "entropy_at_298_K_J_per_mol_K": 409, "strongest_harmonic_infrared_bands_[cm⁻¹,km/mol]": [[1218, 73], [1392, 58], [1988, 299], [3049, 66], [3133, 124]], "atoms_Å": "Si 0.000 0.000 0.000; H 0.378 -0.409 -1.427; C 3.192 -0.960 -0.715; C 2.254 -1.758 0.177; C 1.640 -2.936 -0.564; N 1.223 -0.902 0.786; C 1.261 -0.820 2.252; C 0.991 -2.165 2.911; C 2.546 -0.184 2.761; H 2.647 -0.543 -1.564; H 3.987 -1.601 -1.101; H 3.649 -0.138 -0.162; H 2.851 -2.165 0.997; H 0.996 -3.517 0.097; H 2.423 -3.593 -0.949; H 1.043 -2.586 -1.408; H 0.435 -0.152 2.521; H 0.948 -2.050 3.996; H 0.039 -2.575 2.571; H 1.775 -2.893 2.690; H 3.422 -0.795 2.531; H 2.504 -0.068 3.845; H 2.689 0.801 2.314"}}, {"species": "H2", "name": "hydrogen", "formula": "H2", "smiles": "[H][H]", "spin": "singlet"}], "run_times": ["search over shapes, conformers and spins, with the learned potential OrbMol-v2, 3 runs (2 to 25 atoms): 10 to 113 s each on 4 vCPUs (AMD EPYC).", "PBE0-D3(BJ) relaxations and vibrations, in the DFT code, 2 runs (23 to 25 atoms): 75 to 102 s each on 8 vCPUs (AMD EPYC).", "single points in four functionals, with PBE0's charges and bond orders, in the DFT code, 3 runs (23 to 25 atoms): 79 to 133 s each on 8 vCPUs (AMD EPYC).", "PBE0-D3(BJ) relaxations and vibrations, in the DFT code (2 atoms): 3 s on 4 vCPUs (AMD EPYC).", "single points in four functionals, with PBE0's charges and bond orders, in the DFT code (2 atoms): 10 s on 4 vCPUs (AMD EPYC).", "CCSD(T) in a triple-zeta basis, and MP2 in a quadruple-zeta one, in the DFT code, 3 runs (23 to 25 atoms): 173 to 246 s each on 32 vCPUs (AMD EPYC).", "CCSD(T) in a triple-zeta basis, and MP2 in a quadruple-zeta one, in the DFT code (2 atoms): 3 s on 4 vCPUs (AMD EPYC).", "search for the saddle point, with the learned potential OrbMol-v2 (25 atoms): 269 s on 4 vCPUs (Intel Xeon).", "PBE0-D3(BJ) saddle search and vibrations, in the DFT code (25 atoms): 98 s on 8 vCPUs (AMD EPYC)."]}